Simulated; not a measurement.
{"formula": "Ca3Sc2Ge3O12", "space_group": "Ia-3d", "property": "Raman spectrum", "method": {"name": "harmonic modes at Γ, from force constants and Born charges by perturbation theory in r²SCAN", "program": "The DFT code, with our own scripts for the modes and their symmetries", "known_error": "In our tests on 40 insulators, half of 110 measured Raman lines were met within 1.4%, and nine in ten within 7%."}, "notes": ["Only a few kinds of bond are examined in naming a mode's motion, so it may also stretch others.", "The remaining notes are on the crystal's structure and ground state.", "The gap in r²SCAN is typically 20 to 30% too narrow, by our tests."], "values": {"lines_allowed_by_symmetry": 25, "strongest_line_cm-1": null, "strongest_line_percent_of_area": null, "strongest_line_efficiency_1e-9_per_cm_per_sr": null, "total_efficiency_1e-9_per_cm_per_sr": null, "lines": [{"frequency_cm-1": 139, "symmetry": "Eg", "kinetic_energy_and_motion": "Ge 47%, O 26%, Ca 26%; shifts GeO₄ groups"}, {"frequency_cm-1": 149, "symmetry": "T2g", "kinetic_energy_and_motion": "Ca 45%, Ge 35%, O 20%"}, {"frequency_cm-1": 169, "symmetry": "T2g", "kinetic_energy_and_motion": "Ge 45%, O 40%, Ca 15%; shifts GeO₄ groups"}, {"frequency_cm-1": 175, "symmetry": "T2g", "kinetic_energy_and_motion": "Ge 38%, Ca 38%, O 24%"}, {"frequency_cm-1": 218, "symmetry": "T2g", "kinetic_energy_and_motion": "Ge 38%, Ca 37%, O 25%; shifts GeO₄ groups"}, {"frequency_cm-1": 226, "symmetry": "T2g", "kinetic_energy_and_motion": "Ca 48%, Ge 40%"}, {"frequency_cm-1": 268, "symmetry": "T2g", "kinetic_energy_and_motion": "O 80%"}, {"frequency_cm-1": 291, "symmetry": "Eg", "kinetic_energy_and_motion": "Ca 61%, O 29%"}, {"frequency_cm-1": 301, "symmetry": "Eg", "kinetic_energy_and_motion": "O 94%; turns GeO₄ groups"}, {"frequency_cm-1": 330, "symmetry": "Eg", "kinetic_energy_and_motion": "O 94%; bends GeO₄ groups"}, {"frequency_cm-1": 333, "symmetry": "T2g", "kinetic_energy_and_motion": "O 94%; turns GeO₄ groups"}, {"frequency_cm-1": 337, "symmetry": "A1g", "kinetic_energy_and_motion": "O 100%; turns GeO₄ groups"}, {"frequency_cm-1": 376, "symmetry": "T2g", "kinetic_energy_and_motion": "O 78%, Ge 22%; bends GeO₄ groups"}, {"frequency_cm-1": 402, "symmetry": "T2g", "kinetic_energy_and_motion": "O 93%; bends GeO₄ groups"}, {"frequency_cm-1": 426, "symmetry": "Eg", "kinetic_energy_and_motion": "O 89%; bends GeO₄ groups"}, {"frequency_cm-1": 467, "symmetry": "Eg", "kinetic_energy_and_motion": "O 85%; bends GeO₄ groups"}, {"frequency_cm-1": 473, "symmetry": "A1g", "kinetic_energy_and_motion": "O 100%"}, {"frequency_cm-1": 479, "symmetry": "T2g", "kinetic_energy_and_motion": "O 94%; bends GeO₄ groups"}, {"frequency_cm-1": 502, "symmetry": "T2g", "kinetic_energy_and_motion": "O 86%; bends GeO₄ groups"}, {"frequency_cm-1": 685, "symmetry": "T2g", "kinetic_energy_and_motion": "O 85%; stretches Ge–O antisymmetrically"}, {"frequency_cm-1": 706, "symmetry": "T2g", "kinetic_energy_and_motion": "O 84%, Ge 16%; stretches Ge–O antisymmetrically"}, {"frequency_cm-1": 728, "symmetry": "Eg", "kinetic_energy_and_motion": "O 83%, Ge 17%; stretches Ge–O antisymmetrically"}, {"frequency_cm-1": 768, "symmetry": "Eg", "kinetic_energy_and_motion": "O 100%; stretches Ge–O symmetrically"}, {"frequency_cm-1": 801, "symmetry": "A1g", "kinetic_energy_and_motion": "O 100%; stretches Ge–O symmetrically"}, {"frequency_cm-1": 826, "symmetry": "T2g", "kinetic_energy_and_motion": "O 85%; stretches Ge–O antisymmetrically"}], "optical_modes_by_where_symmetry_allows_them": {"Raman": "3A1g + 8Eg + 14T2g", "infrared": "17T1u", "neither Raman nor infrared": "5A1u + 5A2g + 5A2u + 10Eu + 14T1g + 16T2u"}, "mean_electronic_permittivity": 3.54}, "structure": {"cell": {"a": 12.511}, "sites": [["Ca", "24c", 0.125, 0, 0.25], ["Sc", "16a", 0, 0, 0], ["Ge", "24d", 0.375, 0, 0.25], ["O", "96h", 0.0349, 0.0528, 0.6552]], "relaxed_in": "r²SCAN", "starting_structure": "a measured one from the Crystallography Open Database"}, "ground_state": {"method": "r²SCAN", "program": "dft", "energy_above_hull_meV_per_atom": 0, "magnetic_order": "none"}, "notes_on_the_results": {"notes": ["The lines' areas aren't calculated. They are calculated only for cells of up to 600 valence electrons, semicore shells included, and this one has 664.", "A separate calculation of its harmonic spectrum, by frozen waves, found no imaginary mode at its own wavevectors."]}, "run_times": {"this_property": ["r²SCAN DFPT Γ-point phonons, permittivity and Born charges with their ground state (80 atoms, 3×3×3 k-mesh, further k-points of its own for the field's response): 5.8 min on 16 vCPUs (AMD EPYC)."]}}